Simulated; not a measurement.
{"formula": "Cr2S3", "space_group": "R-3", "property": "quasiparticle band gap", "method": {"name": "G₀W₀ from r²SCAN, without phonons or spin–orbit coupling, but for the values that name the coupling", "program": "VASP 6.6.1", "known_error": "In our tests on 16 magnetic insulators of 3d metals, G₀W₀ from r²SCAN missed the measured gap, mostly an optical one, by 0.35 eV on average and by 1.1 at worst, and was usually too narrow."}, "notes": ["The least direct gap is taken within one spin.", "VASP gives the quasiparticle levels, in the ground state's magnetic order, and our own scripts extrapolate them in k-points and basis and interpolate them between k-points.", "Coordinates of k are in the reciprocal axes of the conventional cell.", "The remaining notes are on the crystal's structure and ground state.", "r²SCAN can choose the wrong magnetic order, or give one to a crystal that really has none."], "caution": "The crystal's structure or ground state is in some doubt; see the notes after the results.", "values": {"band_gap_eV": 1.43, "gap_type": null, "valence_top_at": "zone-boundary point k = (0, 0.5, 1)", "conduction_bottom_at": "Γ", "least_direct_gap_eV": 1.71, "least_direct_gap_at": "zone-boundary point k = (0, 0.5, 1)", "numerical_error_eV": 0.07, "band_gap_with_spin_orbit_eV": 1.43, "band_gap_in_r²SCAN_eV": 0.81, "distance_between_the_two_spins'_valence_tops_eV": 0.09, "distance_between_the_two_spins'_conduction_bottoms_eV": 0.42, "quasiparticle_weight_at_valence_top": 0.7, "quasiparticle_weight_at_conduction_bottom": 0.68}, "measured": ["Measured: band gap 0.98 eV (powder, UV-Vis absorption)."], "structure": {"cell": {"a": 5.958, "c": 16.806}, "sites": [["Cr", "3a", 0, 0, 0], ["Cr", "3b", 0, 0, 0.5], ["Cr", "6c", 0, 0, 0.1735], ["S", "18f", 0.0058, 0.3247, 0.0867]], "relaxed_in": "r²SCAN", "starting_structure": "a calculated one from the Materials Project"}, "ground_state": {"method": "r²SCAN", "program": "our DFT code", "energy_above_hull_meV_per_atom": 0, "band_gap_eV": 0.81, "magnetic_order": "ferrimagnetic", "kind_of_order_is_decided_in_this_method": false}, "notes_on_the_results": {"notes": ["The valence top is in the spin of the negative moments, and the conduction bottom in the other.", "In r²SCAN the valence-band top lies elsewhere, at Γ.", "The valence top of the spin of the negative moments lies 0.09 eV above the other spin's, and the conduction bottom of the spin of the positive moments lies 0.42 eV below the other spin's. So either spin may have the valence top, whichever is named here. The two bottoms lie 0.54 eV apart in r²SCAN.", "By their charge within the atoms' spheres, at the nearest k-points that were calculated, the states at the top are 54% Cr d and 24% S p, and those at the bottom 79% Cr d. Those at the other spin's bottom are 70% Cr d. In these runs r²SCAN's own gap is 0.81 eV, and these two states lie 0.95 eV apart in it. The electrons' permittivity ε∞, in the RPA on r²SCAN's orbitals, is 12.2 on the finest mesh, and 13.5 on the one before. The quasiparticles' weights Z are 0.70 at the top and 0.68 at the bottom.", "Convergence: meshes of 4, 8 and 16 k-points, with the screening and the empty bands cut off at 100 eV, put the two edge states 1.59 eV apart. Extrapolating the mesh changes that by +0.01 eV, and extrapolating the basis by −0.17 eV. These steps are numerical, and only their sum is G₀W₀'s gap. The basis's effect was found on a coarse mesh, with cutoffs of up to 340 eV, and carried to these states by a fit on their orbitals. The gap's numerical error is about ±0.07 eV, mostly from the basis. The error of the conduction bottoms' distance is about ±0.09 eV.", "With spin–orbit coupling and the spins along c, the gap is 1.43 eV and the two spins' conduction bottoms lie 0.42 eV apart. The shifts are those of like states in self-consistent r²SCAN+U, at the edges' k-points and others near them in energy. That run has a U of 4 eV, starts from the collinear filling of the d orbitals, and tries no other.", "The remaining notes are on the crystal's structure and ground state.", "The magnetic order is undecided, since the runs disagree on how the lowest states rank. Its opposed Cr moments are equal, as in an antiferromagnet, and it counts as ferrimagnetic only because no symmetry relates their sites.", "Against the structure on which the magnetic orders were first compared, the lowest one's relaxation strains the crystal by up to 1.0% and shifts atoms by up to 0.08 Å."]}, "run_times": {"this_property": ["Our DFT code, r²SCAN single point with band energies (10 atoms, 6×6×6 k-mesh, bands at 2 k-points, spin-polarised): 18 s on 4 vCPUs (AMD EPYC)."]}}